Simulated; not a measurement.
{"formula": "V3RhAu", "space_group": "I4mm", "property": "plasma frequency and Fermi velocity", "method": {"name": "r²SCAN", "program": "The DFT code and BoltzTraP2 26.3.1", "known_error": "In our tests on 28 metals, its plasma frequencies missed the measured ones by 13% in the median and were mostly too high, most of all in the magnets Fe and FeSn, at 1.7 and 2.6 times the measured."}, "notes": ["BoltzTraP2 interpolated the bands from 1632 irreducible k-points. The sums over the Fermi surface are at 300 K, without spin–orbit coupling. The plasma frequency is Drude's, unscreened. All electrons are taken to have one mean free path λ, which isn't calculated. Correlations that make electrons heavier are left out.", "These are the figures of the magnetic order that is given, and can change much with that order."], "caution": "The crystal's structure or ground state is in some doubt; see the notes after the results.", "values": {"plasma_frequency_eV": 2.83, "rms_fermi_velocity_1e5_m_per_s": 2.31, "resistivity_times_mean_free_path_1e-16_ohm_m2": 15.7, "lowest_plasma_frequency_eV": 2.73, "highest_plasma_frequency_eV": 2.87, "resistivity_times_mean_free_path_along_best_axis_1e-16_ohm_m2": 15.0, "resistivity_times_mean_free_path_along_worst_axis_1e-16_ohm_m2": 17.4}, "structure": {"cell": {"a": 3.034, "c": 15.473}, "sites": [["V", "2a", 0, 0, 0], ["V", "2a", 0, 0, 0.1844], ["V", "2a", 0, 0, 0.5859], ["Rh", "2a", 0, 0, 0.7669], ["Au", "2a", 0, 0, 0.3926]], "relaxed_in": "r²SCAN", "starting_structure": "a calculated one from the Open Quantum Materials Database"}, "ground_state": {"method": "r²SCAN", "program": "dft", "energy_above_hull_meV_per_atom": 96, "magnetic_order": "antiferromagnetic", "kind_of_order_is_decided_in_this_method": false}, "notes_on_the_results": {"notes": ["The plasma frequency is 2.87 eV in the ab plane and 2.73 along c, with a root mean square of 2.83. On their own k-mesh, these sums have 0.81 states per eV and atom at the Fermi level.", "The resistivity times λ is 15.0 × 10⁻¹⁶ Ω m² in the ab plane and 17.4 along c, with a harmonic mean of 15.7.", "The remaining notes are on the crystal's structure and ground state.", "The magnetic order is undecided, since the lowest states are too close to rank with confidence. DFT often gives a metal weak moments that the real one lacks, so this one's may not be real."]}, "run_times": {"this_property": ["r²SCAN single point with band energies, 9 runs (10 atoms, 800 k-points, spin-polarised): from 32 s (bands at 102 k-points) to 2.1 min (bands at 544 k-points) on 16 vCPUs, summing to 10 min.", "BoltzTraP2, band interpolation and Boltzmann transport, 4 runs (10 atoms): from 6 s (16 bands, 102 irreducible k-points) to 22 s (18 bands, 1,632 irreducible k-points) on 4 vCPUs (AMD EPYC), summing to 46 s.", "Together these used 2.8 vCPU-hours."]}}